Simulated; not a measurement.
{"formula": "Y2TeSe2", "space_group": "Immm", "property": "lattice thermal conductivity", "of": {"temperature_K": 300}, "method": {"name": "the phonons' Boltzmann equation with three-phonon, four-phonon and isotope scattering, and wave-like tunnelling between branches, on forces from r²SCAN+rVV10", "program": "The DFT code, phono3py 4.13 and FourPhonon 1.3, with our own scripts for the force constants", "known_error": "In our test of r²SCAN near 300 K on 44 crystals that are bonded in three dimensions, it lay typically 13% above single crystals' measured values and 50% above polycrystals', and one in ten was off by a factor of 2."}, "notes": ["Te and Se are ordered here on sites with like surroundings, over which a real sample may mix them at random. The conductivity is the ordered model's. Scattering by disorder is left out, so the disordered alloy's may be several times lower, above all where it mixes unlike masses.", "The conductivity is a mean over directions, for the perfect lattice as it is at 0 K, whether or not that survives to this temperature.", "The force constants were fitted to the forces in 138 randomly displaced supercells, with Born charges found by perturbation theory with r²SCAN.", "The strongest bonds set the cubic forces' share, which says little of a loosely held atom.", "The carriers' medians are weighted by the heat that each mode carries, and that of the free path needn't be the product of the other two. These medians follow whichever modes still carry the heat, so more scattering can raise them.", "The carriers' speed along a direction is only its part that way, and the figures that name no direction are of the mean.", "Branches are counted from the lowest at each wavevector.", "The phonons' mesh has 2,850 wavevectors, and a listed mode's share of the heat is that of all its equivalent wavevectors together. The modes nearest Γ also stand for the longer waves that the mesh misses, so their shares, and those of the lowest frequencies, depend on the mesh. The four-phonon rates are sampled at random, so the lifetime and share of a mode that is scattered mostly that way can be far off.", "Tunnelling between branches is in the conductivity, and is left out of the shares of the heat and of the medians.", "Wavevectors q are in the reciprocal axes of the conventional cell.", "The values leave out spin–orbit coupling.", "The remaining notes are on the crystal's structure and ground state.", "The gap in r²SCAN+rVV10 is typically 20 to 30% too narrow, by our tests.", "With spin–orbit coupling a gap in r²SCAN+rVV10 is usually too narrow, so it needn't be nearer the real one than the gap without."], "values": {"conductivity_W_per_m_K": 5.0, "conductivity_by_axis_W_per_m_K": {"a": 5.9, "b": 6.0, "c": 2.9}, "isotopically_pure_conductivity_W_per_m_K": 5.0, "conductivity_in_100_nm_grains_W_per_m_K": 3.3, "conductivity_by_axis_within_one_100_nm_grain_W_per_m_K": {"a": 3.8, "b": 4.2, "c": 1.8}, "frequency_below_which_heat_is_carried_in_100_nm_grains_cm-1": {"50%": 74, "90%": 164}, "percent_of_heat_by_the_lowest_three_branches_in_100_nm_grains": 46, "lattice_thermal_diffusivity_mm2_per_s": 3.9, "isochoric_heat_capacity_MJ_per_m3_K": 1.26, "heat_carriers": {"median_free_path_nm": 20, "median_speed_km_per_s": 2.1, "median_lifetime_ps": 10, "percent_of_heat_capacity_that_carries_half_the_heat": 3.9}, "heat_carriers_along_the_best_direction": {"median_speed_km_per_s": 2.2, "median_lifetime_ps": 5.3, "percent_of_heat_capacity_that_carries_half_the_heat": 2.5}, "heat_carriers_along_the_worst_direction": {"median_speed_km_per_s": 1.5, "median_lifetime_ps": 16, "percent_of_heat_capacity_that_carries_half_the_heat": 0.65}, "frequency_below_which_heat_is_carried_cm-1": {"50%": 56, "90%": 131}, "percent_of_heat_by_frequency_cm-1": {"0 to 20": 26, "20 to 40": 11, "40 to 60": 17, "60 to 80": 16, "80 to 100": 10, "100 to 120": 7, "120 to 140": 5, "140 to 160": 1, "160 to 180": 2, "180 to 200": 2, "over 200": 3}, "percent_of_heat_by_branch": {"1": 14, "2": 28, "3": 19, "4": 12, "5": 7, "6": 5, "7 to 15": 15}, "modes_that_carry_the_most_heat": [{"branch": 2, "at": "q = (0, 1/15, 0)", "equivalent_wavevectors": 2, "frequency_cm-1": 9, "speed_km_per_s": 2.2, "lifetime_ps": 1600, "percent_of_heat": 4.6}, {"branch": 1, "at": "q = (1/19, 0, 0)", "equivalent_wavevectors": 2, "frequency_cm-1": 9, "speed_km_per_s": 2.2, "lifetime_ps": 1000, "percent_of_heat": 3.2}, {"branch": 2, "at": "q = (1/19, 0, 1/5)", "equivalent_wavevectors": 4, "frequency_cm-1": 14, "speed_km_per_s": 2.1, "lifetime_ps": 460, "percent_of_heat": 2.5}, {"branch": 1, "at": "q = (1/19, 1/15, 1/5)", "equivalent_wavevectors": 8, "frequency_cm-1": 15, "speed_km_per_s": 2.0, "lifetime_ps": 260, "percent_of_heat": 2.2}, {"branch": 3, "at": "q = (1/19, 0, 0)", "equivalent_wavevectors": 2, "frequency_cm-1": 18, "speed_km_per_s": 4.2, "lifetime_ps": 160, "percent_of_heat": 1.8}, {"branch": 1, "at": "q = (0, 1/15, 0)", "equivalent_wavevectors": 2, "frequency_cm-1": 6, "speed_km_per_s": 1.6, "lifetime_ps": 1200, "percent_of_heat": 1.8}, {"branch": 1, "at": "q = (1/19, 0, 1/5)", "equivalent_wavevectors": 4, "frequency_cm-1": 12, "speed_km_per_s": 1.9, "lifetime_ps": 290, "percent_of_heat": 1.3}, {"branch": 1, "at": "q = (0, 0, 1/5)", "equivalent_wavevectors": 2, "frequency_cm-1": 8, "speed_km_per_s": 1.5, "lifetime_ps": 600, "percent_of_heat": 1.1}], "heat_capacity_weighted_anharmonic_linewidth_percent_of_frequency": 2.5, "that_linewidth_without_four_phonon_scattering_percent": 1.0, "cubic_forces_at_classical_thermal_displacements_percent_of_harmonic": 18, "four_phonon_percent_of_heat_carrying_phonons_scattering": 19, "tunnelling_percent_of_conductivity": 2}, "structure": {"cell": {"a": 4.225, "b": 5.631, "c": 13.301}, "sites": [["Y", "4i", 0, 0, 0.1658], ["Te", "2b", 0, 0.5, 0.5], ["Se", "4j", 0.5, 0, 0.3096]], "relaxed_in": "r²SCAN+rVV10", "starting_structure": "a calculated one, made by putting other elements into a structure from the Materials Project or the Crystallography Open Database and relaxing it with the learned potential PET-OMat"}, "ground_state": {"method": "r²SCAN+rVV10", "program": "dft", "energy_above_hull_meV_per_atom": 14, "magnetic_order": "none"}, "notes_on_the_results": {"notes": ["The conductivity would be 35% higher without four-phonon scattering, and 1% lower in the relaxation-time approximation.", "Our own correction for the longest sound waves, which phono3py's mesh samples poorly, gives 8% of the conductivity.", "The grains' walls are taken to scatter every phonon. The conductivity in grains includes 0.11 W/(m K) of tunnelling, which was calculated again with the walls' scattering added to the modes' widths. The values by axis within one grain include tunnelling.", "By the fitted force constants, the lowest optical mode at Γ is 40 cm⁻¹, moving the atoms mostly along b, with 72% of its kinetic energy on Te, 17% on Y and 11% on Se; and the lowest mode of the waves that double the cell, at q = (1/2, 1/2, 0), is 23 cm⁻¹, moving the atoms mostly along b, with 99% of its kinetic energy on Te. Under 40 cm⁻¹ the fit can be off by tens of cm⁻¹, and can hide a weak instability. A mode can be low because its atoms are heavy, so these shares needn't show which atom is held most loosely.", "A separate calculation of its harmonic spectrum, by frozen waves, found no imaginary mode at its own wavevectors."]}, "run_times": {"this_property": ["Drawing of randomly displaced supercells: 1 s on 4 vCPUs (AMD EPYC).", "r²SCAN+rVV10 single point, 86 runs: from 7 s (20 atoms, 18 k-points) to 30 s (30 atoms, 3×3×3 k-mesh) on 16 vCPUs (AMD EPYC), summing to 15 min.", "r²SCAN+rVV10 single point, 56 runs: from 18 s (20 atoms, 12 k-points) to 38 s (25 atoms, 9 k-points) on 4 vCPUs (AMD EPYC), summing to 26 min.", "r²SCAN DFPT permittivity and Born charges with their ground state (5 atoms, 96 k-points, further k-points of its own for the field's response): 31 s on 4 vCPUs (Intel Xeon 6975P-C).", "phono3py and FourPhonon, phonon Boltzmann transport with three-phonon scattering and randomly sampled four-phonon processes, after a fit of force constants to given forces (5 atoms, 2,850 three-phonon q-points): 6.6 min on 16 vCPUs (AMD EPYC).", "Together these used 7.6 vCPU-hours."]}}